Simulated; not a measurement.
{"formula": "Rb4SrCd3F12", "space_group": "Im-3m", "property": "Bader charges", "method": {"name": "r²SCAN, with Bader's analysis of the density", "program": "our DFT code", "known_error": "In our tests on over 100 crystals, our DFT code's and VASP's mean charges of an element differed by 0.01 e in the median, and by about 0.3 e at most, in perchlorates, where our DFT code's match a calculation with all the electrons."}, "notes": ["A Bader charge is not an oxidation state: in a salt it's usually smaller, and in an alloy it also counts how the atoms share the space.", "Our own script averages the atoms' charges, and gives any maximum of the density on a bond between two like atoms of a non-metal or metalloid to those atoms.", "The remaining notes are on the crystal's structure and ground state.", "The gap of a halide in r²SCAN is typically 25 to 35% too narrow, by our tests."], "values": {"mean_charges_e": {"Rb": 0.91, "Sr": 1.68, "Cd": 1.49, "F": -0.82}, "mean_basin_volumes_Å3": {"Rb": 26.8, "Sr": 15.7, "Cd": 13.9, "F": 16.5}}, "structure": {"cell": {"a": 8.983}, "sites": [["Rb", "8c", 0.25, 0.25, 0.25], ["Sr", "2a", 0, 0, 0], ["Cd", "6b", 0, 0.5, 0.5], ["F", "12d", 0.25, 0, 0.5], ["F", "12e", 0.259, 0, 0]], "relaxed_in": "r²SCAN", "starting_structure": "a calculated one from the Alexandria database"}, "ground_state": {"method": "r²SCAN", "program": "our DFT code", "energy_above_hull_meV_per_atom": 27, "magnetic_order": "none"}, "run_times": {"this_property": ["Our DFT code, r²SCAN single point with Bader charges (20 atoms, 5×5×5 k-mesh): 24 s on 4 vCPUs (Intel Xeon)."]}}